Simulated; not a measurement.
{"formula": "C14H14Cl2N2OZn", "space_group": "P-1", "property": "spin–orbit splittings at the band edges", "method": {"name": "r²SCAN with spin–orbit coupling", "program": "dft", "known_error": "In our tests on 11 semiconductors with no atom heavier than tellurium, r²SCAN's split-off energies were typically 5% under the measured ones (in Carrier and Wei, arXiv:cond-mat/0403409), while its gaps are usually too narrow, and its spin splittings have had only one test against measurement (Sakano et al., arXiv:1205.3005)."}, "notes": ["The bands, and so the gap, were made self-consistent with spin–orbit coupling, with no atom moved.", "The crystal has an inversion, which with time reversal keeps every level twofold, so no band's spins are split.", "Coordinates of k are in the reciprocal axes of the conventional cell.", "The remaining notes are on the crystal's structure and ground state.", "In a crystal of molecules, the gap in r²SCAN+rVV10 was typically 35 to 45% narrower than by G₀W₀ in our tests."], "values": {"r²SCAN_gap_without_the_coupling_eV": 2.02, "r²SCAN_gap_with_the_coupling_eV": 2.02, "valence_top_at": "near k = (0, 0.42, 0.42)", "conduction_bottom_at": "Γ", "valence_spin_splitting_meV": 0, "valence_spin_splitting_coefficient_α_eV_Å": 0, "conduction_spin_splitting_meV": 0, "conduction_spin_splitting_coefficient_α_eV_Å": 0}, "structure": {"cell": {"a": 7.546, "b": 9.045, "c": 10.503, "alpha": 94.26, "beta": 92.38, "gamma": 95.7}, "sites": [["N", "2i", 0.2306, 0.4102, 0.1889], ["N", "2i", 0.2549, 0.5665, 0.9825], ["H", "2i", 0.0394, 0.2495, 0.492], ["H", "2i", 0.0881, 0.4277, 0.5752], ["H", "2i", 0.1404, 1.0157, 0.5788], ["H", "2i", 0.1531, 0.9998, 0.8141], ["H", "2i", 0.1583, 0.8342, 0.9912], ["H", "2i", 0.236, 0.1263, 0.3776], ["H", "2i", 0.2632, 0.3118, 0.5496], ["H", "2i", 0.2362, 0.8812, 0.4765], ["H", "2i", 0.3302, 0.3755, 0.8819], ["H", "2i", 0.3728, 0.0184, 0.5745], ["H", "2i", 0.3288, 0.0002, 0.1796], ["H", "2i", 0.3555, 0.1431, 0.9814], ["H", "2i", 0.3437, 0.662, 0.5637], ["H", "2i", 0.3527, 0.4975, 0.7381], ["Zn", "2i", 0.2207, 0.632, 0.1729], ["C", "2i", 0.1387, 0.3455, 0.5098], ["C", "2i", 0.1989, 0.8904, 0.7984], ["C", "2i", 0.2022, 0.798, 0.8978], ["C", "2i", 0.2153, 0.3355, 0.2929], ["C", "2i", 0.2485, 0.9442, 0.5699], ["C", "2i", 0.2499, 0.8435, 0.6767], ["C", "2i", 0.2485, 0.1855, 0.2923], ["C", "2i", 0.257, 0.6553, 0.8781], ["C", "2i", 0.2791, 0.3408, 0.0796], ["C", "2i", 0.2909, 0.4297, 0.9704], ["C", "2i", 0.2997, 0.1153, 0.1803], ["C", "2i", 0.3152, 0.1931, 0.0711], ["C", "2i", 0.3044, 0.7004, 0.658], ["C", "2i", 0.3086, 0.6071, 0.7565], ["O", "2i", 0.1681, 0.4175, 0.3938], ["Cl", "2i", 0.0083, 0.2447, 0.7823], ["Cl", "2i", 0.4708, 0.7554, 0.264]], "relaxed_in": "r²SCAN+rVV10", "starting_structure": "a measured one from the Crystallography Open Database"}, "ground_state": {"method": "r²SCAN+rVV10", "program": "dft", "energy_above_hull_meV_per_atom": 194, "magnetic_order": "none"}, "notes_on_the_results": {"notes": ["Without the coupling, neither edge is a threefold level that lies clear of the other bands, so no split-off energy is given.", "The remaining notes are on the crystal's structure and ground state.", "Its volume ends 7% smaller than in the measured structure from which it began. The calculation leaves out thermal and zero-point expansion."]}, "run_times": {"this_property": ["r²SCAN single point, 2 runs (68 atoms): 15 s (12 k-points) and 34 s (60 k-points) on 16 vCPUs (Intel Xeon).", "r²SCAN single point with band energies, 2 runs (68 atoms, 12 k-points): 12 s (bands at 16 k-points) and 54 s (bands at 82 k-points) on 16 vCPUs (Intel Xeon).", "r²SCAN+SOC single point with band energies (68 atoms, 12 k-points, with a search for the band edges over many further k-points): 43 s on 16 vCPUs (Intel Xeon).", "Together these used 42 vCPU-minutes."]}}